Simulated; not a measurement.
{"formula": "Ti2CoB2", "space_group": "P4/mbm", "property": "Bader charges", "method": {"name": "r²SCAN, with Bader's analysis of the density", "program": "our DFT code", "known_error": "In our tests on over 100 crystals, our DFT code's and VASP's mean charges of an element differed by 0.01 e in the median, and by about 0.3 e at most, in perchlorates, where our DFT code's match a calculation with all the electrons."}, "notes": ["A Bader charge is not an oxidation state: in a salt it's usually smaller, and in an alloy it also counts how the atoms share the space.", "Our own script averages the atoms' charges, and gives any maximum of the density on a bond between two like atoms of a non-metal or metalloid to those atoms.", "Electrons between the atoms, as in an electride, count as an atom's unless the density has a maximum there.", "The remaining notes are on the crystal's structure and ground state.", "r²SCAN puts the magnetic metals Cr, Fe and Co too low in energy beside many of their compounds, so one that has been made can seem unstable, most of all where that element is among its competing phases.", "r²SCAN can give a metal moments that are too large, or that the real one lacks, and can choose the wrong order."], "structure": {"cell": {"a": 5.728, "c": 3.169}, "sites": [["Ti", "4g", 0.18, 0.68, 0], ["Co", "2b", 0, 0, 0.5], ["B", "4h", 0.3915, 0.8915, 0.5]], "relaxed_in": "r²SCAN", "starting_structure": "a calculated one from the Alexandria database"}, "values": {"mean_charges_e": {"Ti": 1.5, "Co": -0.46, "B": -1.27}, "mean_basin_volumes_Å3": {"Ti": 8.7, "Co": 13.1, "B": 10.8}}, "ground_state": {"method": "r²SCAN", "program": "our DFT code", "energy_above_hull_meV_per_atom": 45, "magnetic_order": "ferromagnetic"}, "run_times": {"this_property": ["Our DFT code, r²SCAN single point with Bader charges (10 atoms, 864 k-points, spin-polarised): 2.0 min on 4 vCPUs (Intel Xeon)."]}}